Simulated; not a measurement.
{"formula": "Na2Li(NH2)3", "space_group": "P4_2/m", "property": "doping limits", "method": {"name": "r²SCAN supercells of the charged native defects, at one k-point, corrected for their size, and set against HSE06's band edges", "program": "VASP 6.6.1, with our DFT code for the band edges and the permittivity, and pydefect 0.10.1 for the correction", "known_error": "Where two crystals' limits differed by 0.75 eV or more, the one with the lower value had reached the higher measured carrier density in 26 of 26 p-type pairs, mostly against three oxides, and 36 of 47 n-type ones, and in wide gaps the limits can be too hopeful by 0.7 eV or more."}, "notes": ["A limit is the Fermi level at which the first of these native defects costs nothing, and says nothing of whether a dopant dissolves or is shallow.", "The remaining notes are on the crystal's structure and ground state.", "The gap in r²SCAN is typically 20 to 30% too narrow, by our tests."], "caution": "Some of these results are doubtful; see the notes after them.", "values": {"host_band_gap_eV": 3.99, "p_type_limit_above_valence_band_eV": null, "n_type_limit_below_conduction_band_eV": 0.26, "growth_for_these_limits": "the one that needs the least gas", "are_only_lower_bounds": true}, "structure": {"cell": {"a": 6.2, "c": 10.866}, "sites": [["Na", "2a", 0, 0, 0], ["Na", "2f", 0.5, 0.5, 0.25], ["Na", "4i", 0, 0.5, 0.1425], ["Li", "4j", 0.3578, 0.3473, 0], ["N", "4j", 0.2742, 0.6607, 0], ["N", "8k", 0.2015, 0.7236, 0.3389], ["H", "8k", 0.0557, 0.6554, 0.3586], ["H", "8k", 0.1652, 0.1627, 0.2266], ["H", "8k", 0.2432, 0.3082, 0.4263]], "relaxed_in": "r²SCAN", "starting_structure": "a calculated one from the Materials Project"}, "ground_state": {"method": "r²SCAN", "program": "our DFT code", "energy_above_hull_meV_per_atom": 0, "magnetic_order": "none"}, "notes_on_the_results": {"notes": ["The limits are from vacancies of Na, Li, N and H; the vacancy of a whole NH₂ ion; interstitial Na, Li, N and H; the antisites N on Na, N on Li, N on H, Na on N, Li on N and H on N. Net charges are in brackets, with any spin. With its electrons paired, each is taken at its usual charges, or, if it has none, at growing charges of both signs, up to one that is too great for it, and beyond 4 only as far as its ions' full charges lead. Unpaired electrons are tried where one of those states has a level for them. A listed state needn't be the defect's stable one anywhere in the gap, and at a high charge may include carriers that the host traps beside it. No molecular ion was calculated as an interstitial. The supercell has 96 atoms, and its images lie 8.8 Å apart. There, at one mean-value k-point, away from Γ, VASP relaxed 136 defect structures with PBEsol, and then, with r²SCAN, each defect's best at each charge that it held. A relaxation stops, often at its first step in the second functional, once it is predicted to gain under 4 meV more in the first or 8 meV in the second, and that gain is counted. One that runs out of steps may have up to 50 meV left. The size correction (after Kumagai and Oba) uses a static permittivity of 14.7 to 16.1 by axis.", "Aligned by the mean electrostatic potential, HSE06's valence-band top lies 0.65 eV below r²SCAN's, and its conduction-band bottom 0.21 eV above r²SCAN's, whose gap is 3.13 eV with the supercell's settings. The chemical potentials are bounded by the crystal's competing phases, calculated in our DFT code with r²SCAN at 0 K, and by H₂ and N₂ at 1000 K and 1 bar, with free energies from CODATA and the NIST-JANAF tables. Any lower form of its own formula is ignored.", "p-type limit: not settled, since the atoms didn't settle around one form of Li on N (2+), which might pin first. The structures that did settle put it at 2.09 eV or more, counted from the valence-band top into the gap. With the Fermi level at that value, the NH₂ vacancy (+) and interstitial H (+) cost nothing. This is with chemical potentials, counted from the elements at 0 K, of −0.44 eV for Na, −0.99 eV for Li, −1.00 eV for N and −0.13 eV for H, in equilibrium with solid NaH from the Materials Project, solid LiNH₂ from the Materials Project and solid NaLi₄(NH₂)₅ from the Materials Project. By these energies the crystal can't form from H₂ and N₂ at 1000 K and 1 bar (−0.71 eV for H and −1.03 eV for N), so the growth that needs the least of those gases is taken, whether or not it is the best. For p-type doping it is usually the worst.", "In that growth, with the Fermi level at the valence-band top, the formation energies, in the order in which the donors would pin it, are −2.09 eV for the NH₂ vacancy (+), −2.09 eV for interstitial H (+), −2.07 eV for interstitial Li (+), −1.94 eV for interstitial Na (+), −1.88 eV for the N vacancy (+), −3.69 eV for H on N (2+), −3.50 eV for Li on N (2+), −2.53 eV for Na on N (2+), −3.32 eV for interstitial N (3+), −1.69 eV for N on H (2+), −1.50 eV for interstitial N (2+, spin 1/2), 0.32 eV for N on H (+, spin 1/2), 1.70 eV for N on Li (2+), 2.14 eV for N on Na (2+) and 1.45 eV for interstitial N (+). For a lower form of N on Na (2+), a lower form of N on H (2+) and a lower form of Na on N (2+) there is only a rough estimate from PBEsol, by which each would pin the Fermi level later. Around the NH₂ vacancy (+), its 2 nearest H (at first 2.24 to 2.64 Å away) move about 0.05 Å inwards, its nearest Li (at first 2.39 Å away) moves about 0.3 Å outwards, and its 2 nearest Na (at first 2.60 to 2.66 Å away) move about 0.2 Å outwards, counted from where the ion's middle was.", "n-type limit: 0.26 eV, counted from the conduction-band bottom into the gap. With the Fermi level there, the Na vacancy (−) costs nothing. This is with chemical potentials, counted from the elements at 0 K, of −0.05 eV for Na, −0.60 eV for Li, −0.61 eV for N and −0.52 eV for H, in equilibrium with solid NaH from the Materials Project, solid LiNH₂ from the Materials Project, solid NaLi₄(NH₂)₅ from the Materials Project and solid Li₂NH from the Materials Project. By these energies the crystal can't form from H₂ and N₂ at 1000 K and 1 bar (−0.71 eV for H and −1.03 eV for N), so the growth that needs the least of those gases is taken, whether or not it is the best. For p-type doping it is usually the worst.", "In that growth, with the Fermi level at the conduction-band bottom, the formation energies, in the order in which the acceptors would pin it, are −0.26 eV for the Na vacancy (−), −0.05 eV for the H vacancy (−), 0.14 eV for the Li vacancy (−), 0.72 eV for interstitial H (−), 0.84 eV for the N vacancy (−), 2.80 eV for interstitial N (3−), 1.96 eV for N on Na (2−), 2.51 eV for N on H (2−), 3.00 eV for interstitial N (2−, spin 1/2), 3.12 eV for N on Li (2−), 1.90 eV for interstitial N (−), 1.90 eV for N on H (−, spin 1/2), 2.06 eV for N on Na (−, spin 1/2) and 3.16 eV for N on Li (−, spin 1/2). Where a defect costs more at a greater charge, by these energies it never takes that charge with the Fermi level in the gap. For N on Na (4−) and a lower form of N on Li (2−) there is only a rough estimate from PBEsol, by which each would pin the Fermi level later. Around the Na vacancy (−), its 12 nearest H (at first 2.56 to 2.85 Å away) move by 0.1 to 0.3 Å inwards, its 6 nearest N (at first 2.70 to 2.75 Å away) move about 0.15 Å outwards, and its 2 nearest Li (at first 3.09 Å away) move by under 0.05 Å on average.", "HSE06 often falls short in a gap this wide. DD-RSH-CAM, a hybrid whose exact exchange follows the crystal's screening in r²SCAN, puts the band edges 6.2 eV apart, by our DFT code and without spin–orbit coupling. With its edges in place of HSE06's, the same defects would give an n-type limit of 0.96 eV. That can't be trusted across so large a difference, but the limits from HSE06 are probably too hopeful.", "The N vacancy (3+), the N vacancy (2+), N on Na (4+), N on Na (3+), N on Li (4+), N on Li (3+), N on H (4+), N on H (3+), Na on N (4+), Na on N (3+), Li on N (4+) and Li on N (3+) are left out, since each doesn't hold that charge here, and takes electrons from the valence band or from distant atoms. The N vacancy (3−), the N vacancy (2−), N on Li (4−), N on Li (3−), N on H (4−), N on H (3−), Na on N (2−), Na on N (−), Li on N (2−) and Li on N (−) are left out, since each doesn't hold that charge here, and gives electrons to the conduction band or to distant atoms. Whether a defect holds a charge was tested only in PBEsol or r²SCAN, so a state that is left out might be held with the Fermi level between r²SCAN's band edge and HSE06's."]}, "run_times": {"this_property": ["Our DFT code, r²SCAN single point (48 atoms, 36 k-points): 14 s on 4 vCPUs (Intel Xeon).", "Our DFT code, HSE06 single point with band energies (48 atoms, 18 k-points, bands at 1 k-point): 89 s on 16 vCPUs (Intel Xeon).", "Our DFT code, r²SCAN single point with band energies (48 atoms, 75 k-points, bands at 4 k-points): 7 s on 16 vCPUs (Intel Xeon).", "Our DFT code, r²SCAN DFPT Γ-point phonons, permittivity and Born charges with their ground state (48 atoms, 36 k-points, further k-points of its own for the field's response): 76 s on 16 vCPUs (AMD EPYC).", "pydefect, finite-size charge corrections, 166 runs: 2 to 5 s each on 4 vCPUs, summing to 6.6 min.", "Our DFT code, r²SCAN DFPT permittivity and Born charges with their ground state (48 atoms, 36 k-points, further k-points of its own for the field's response): 22 s on 16 vCPUs (Intel Xeon).", "Our DFT code, RPA@r²SCAN dielectric matrix at one q-point with its ground state (48 atoms, 2 k-points, 1,742 empty bands, 150 eV screening cutoff): 1.9 min on 16 vCPUs (Intel Xeon).", "Our DFT code, DD-RSH-CAM single point (48 atoms, 18 k-points): 97 s on 16 vCPUs (Intel Xeon).", "Our DFT code, DD-RSH-CAM's screened stand-in single point with band energies (48 atoms, 18 k-points, bands at 1 k-point): 1.8 min on 16 vCPUs (Intel Xeon).", "Its runs, timed or not, include those on the perfect crystal, and any on an element, but not those behind its hull of competing phases."]}}